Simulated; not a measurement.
{"formula": "BaS2", "space_group": "I4/mcm", "property": "lattice thermal conductivity", "of": {"temperature_K": 300}, "method": {"name": "the phonons' Boltzmann equation with three-phonon, four-phonon and isotope scattering, and wave-like tunnelling between branches, on forces from r²SCAN+rVV10", "program": "The DFT code, phono3py 4.13 and FourPhonon 1.3, with our own scripts for the force constants", "known_error": "In our test of r²SCAN near 300 K on 44 crystals that are bonded in three dimensions, it lay typically 13% above single crystals' measured values and 50% above polycrystals', and one in ten was off by a factor of 2."}, "notes": ["The conductivity is a mean over directions, for the perfect lattice as it is at 0 K, whether or not that survives to this temperature.", "The force constants were fitted to the forces in 108 randomly displaced supercells, with Born charges found by perturbation theory with r²SCAN.", "The strongest bonds set the cubic forces' share, which says little of a loosely held atom.", "The carriers' medians are weighted by the heat that each mode carries, and that of the free path needn't be the product of the other two. These medians follow whichever modes still carry the heat, so more scattering can raise them.", "Branches are counted from the lowest at each wavevector.", "The phonons' mesh has 2,178 wavevectors, and a listed mode's share of the heat is that of all its equivalent wavevectors together. The modes nearest Γ also stand for the longer waves that the mesh misses, so their shares, and those of the lowest frequencies, depend on the mesh.", "Tunnelling between branches is in the conductivity, and is left out of the shares of the heat and of the medians.", "Wavevectors q are in the reciprocal axes of the conventional cell.", "The remaining notes are on the crystal's structure and ground state.", "The gap in r²SCAN+rVV10 is typically 20 to 30% too narrow, by our tests."], "structure": {"cell": {"a": 6.332, "c": 8.158}, "sites": [["Ba", "4a", 0, 0, 0.25], ["S", "8h", 0.1179, 0.6179, 0]], "relaxed_in": "r²SCAN+rVV10", "starting_structure": "a calculated one from the Alexandria database"}, "values": {"conductivity_W_per_m_K": 3.2, "conductivity_by_axis_W_per_m_K": {"a": 3.2, "b": 3.2, "c": 3.2}, "isotopically_pure_conductivity_W_per_m_K": 3.2, "conductivity_in_100_nm_grains_W_per_m_K": 2.2, "frequency_below_which_heat_is_carried_in_100_nm_grains_cm-1": {"50%": 61, "90%": 112}, "percent_of_heat_by_the_lowest_three_branches_in_100_nm_grains": 62, "lattice_thermal_diffusivity_mm2_per_s": 2.3, "isochoric_heat_capacity_MJ_per_m3_K": 1.41, "heat_carriers": {"median_free_path_nm": 26, "median_speed_km_per_s": 2.3, "median_lifetime_ps": 9.2, "percent_of_heat_capacity_that_carries_half_the_heat": 1.3}, "frequency_below_which_heat_is_carried_cm-1": {"50%": 48, "90%": 100}, "percent_of_heat_by_frequency_cm-1": {"0 to 20": 16, "20 to 40": 25, "40 to 60": 22, "60 to 80": 16, "80 to 100": 12, "100 to 120": 4, "120 to 140": 1, "140 to 160": 1, "over 160": 4}, "percent_of_heat_by_branch": {"1": 23, "2": 22, "3": 28, "4": 6, "5": 8, "6": 6, "7 to 18": 8}, "modes_that_carry_the_most_heat": [{"branch": 1, "at": "q = (1/11, 0, 1/9)", "equivalent_wavevectors": 8, "frequency_cm-1": 15, "speed_km_per_s": 2.3, "lifetime_ps": 190, "percent_of_heat": 4.7}, {"branch": 3, "at": "q = (1/11, 0, 0)", "equivalent_wavevectors": 4, "frequency_cm-1": 20, "speed_km_per_s": 4.1, "lifetime_ps": 93, "percent_of_heat": 4.4}, {"branch": 3, "at": "q = (0, 0, 1/9)", "equivalent_wavevectors": 2, "frequency_cm-1": 20, "speed_km_per_s": 4.5, "lifetime_ps": 160, "percent_of_heat": 4.1}, {"branch": 2, "at": "q = (1/11, 0, 0)", "equivalent_wavevectors": 4, "frequency_cm-1": 14, "speed_km_per_s": 3.0, "lifetime_ps": 110, "percent_of_heat": 2.7}, {"branch": 3, "at": "q = (1/11, 1/11, 0)", "equivalent_wavevectors": 4, "frequency_cm-1": 33, "speed_km_per_s": 4.7, "lifetime_ps": 42, "percent_of_heat": 2.3}, {"branch": 3, "at": "q = (2/11, 1/11, 1/9)", "equivalent_wavevectors": 16, "frequency_cm-1": 52, "speed_km_per_s": 4.2, "lifetime_ps": 12, "percent_of_heat": 1.5}, {"branch": 1, "at": "q = (2/11, 1/11, 0)", "equivalent_wavevectors": 8, "frequency_cm-1": 22, "speed_km_per_s": 3.1, "lifetime_ps": 42, "percent_of_heat": 1.5}, {"branch": 3, "at": "q = (2/11, 1/11, 0)", "equivalent_wavevectors": 8, "frequency_cm-1": 49, "speed_km_per_s": 4.5, "lifetime_ps": 20, "percent_of_heat": 1.5}], "heat_capacity_weighted_anharmonic_linewidth_percent_of_frequency": 2.5, "cubic_forces_at_classical_thermal_displacements_percent_of_harmonic": 22, "four_phonon_percent_of_heat_carrying_phonons_scattering": 9, "tunnelling_percent_of_conductivity": 3}, "ground_state": {"method": "r²SCAN+rVV10", "program": "dft", "energy_above_hull_meV_per_atom": 25, "magnetic_order": "none"}, "notes_on_the_results": {"notes": ["The conductivity would be 10% higher without four-phonon scattering, and unchanged in the relaxation-time approximation.", "Our own correction for the longest sound waves, which phono3py's mesh samples poorly, gives 10% of the conductivity.", "The grains' walls are taken to scatter every phonon. The conductivity in grains includes 0.10 W/(m K) of tunnelling, which was calculated again with the walls' scattering added to the modes' widths.", "Tunnelling isn't calculated again for the mean values without four-phonon scattering and with one isotope of each element, but is held at 0.10 W/(m K).", "By the fitted force constants, the lowest optical mode at Γ is 46 cm⁻¹, with 54% of its kinetic energy on Ba and 46% on S; and the lowest mode of the waves that double the cell, at q = (1/2, 1/2, 0), is 36 cm⁻¹, moving the atoms mostly perpendicular to c, with 87% of its kinetic energy on Ba and 13% on S. Under 40 cm⁻¹ the fit can be off by tens of cm⁻¹, and can hide a weak instability. A mode can be low because its atoms are heavy, so these shares needn't show which atom is held most loosely.", "A separate calculation of its harmonic spectrum, by frozen waves, found no imaginary mode at its own wavevectors.", "The remaining notes are on the crystal's structure and ground state.", "Another structure of this formula, a measured one (COD 2106695) in space group C2/c, lies 19 meV per atom below the crystal."]}, "run_times": {"this_property": ["Drawing of randomly displaced supercells: 1 s on 4 vCPUs (AMD EPYC).", "r²SCAN+rVV10 single point, 68 runs: from 4 s (30 atoms, 2×2×2 k-mesh) to 13 s (30 atoms, 16 k-points) on 16 vCPUs, summing to 8.0 min.", "r²SCAN+rVV10 single point, 44 runs: from 5 s (18 atoms, 12 k-points) to 22 s (24 atoms, 9 k-points) on 4 vCPUs, summing to 7.3 min.", "r²SCAN DFPT permittivity and Born charges with their ground state (6 atoms, 5×5×5 k-mesh, further k-points of its own for the field's response): 39 s on 4 vCPUs (Intel Xeon).", "phono3py and FourPhonon, phonon Boltzmann transport with three-phonon scattering and randomly sampled four-phonon processes, after a fit of force constants to given forces (6 atoms, 2,178 three-phonon q-points): 2.2 min on 16 vCPUs (Intel Xeon).", "Together these used 3.3 vCPU-hours."]}}